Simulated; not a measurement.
{"material": "amorphous Ge₁₁In₁₁Te₇₈", "family": "selector and phase-change alloys", "design": {"base": "Te", "second": "In", "second_percent": 11, "third": "Ge", "third_percent": 11, "fourth": null, "fourth_percent": 0}, "nominal_atomic_percent": {"Ge": 11.0, "In": 11.0, "Te": 78.0}, "method": "A learned potential (a NEP) cooled 6 melts of about 100 atoms (starting temperature 1200 K) at 0.7 K/ps, under 0.3 GPa, and another, PET-MAD, annealed them. r²SCAN+rVV10 then relaxed each glass's atoms and volume at 0 K. The melts were cooled under a load, which was chosen to bring six trial glasses near their measured densities. So fast a quench leaves more disorder than a real glass has, and the composition may really crystallise or unmix. VASP then calculated the cells in r²SCAN+rVV10 at one k-point, without spin. A cell counts as relaxed if no force is over 0.15 eV/Å. A learned potential proposes how the ions follow a strain or a field, and directions in which it slides are pinned. That can leave one cell's modulus a fifth too high. The moduli are Voigt's averages, an upper bound. Neighbours are counted within 0.4 Å of the sum of their covalent radii but not across four-membered rings, and their means are over the atoms. The mean bond length averages each kind of bond's median. The formation energy is from the elements' crystals and molecules, whose runs had their own cutoff and k-meshes, with no correction. The electrons' responses are plain r²SCAN's. The spectrum is of independent electrons on a finer mesh, with the empty bands raised by HSE06's shift. Tauc's line is fitted where α is 100,000 to 400,000 per cm. The index is at 1550 nm, from that spectrum alone. The index leaves out the defects' absorption, below the Tauc gap or under 0.25 eV in r²SCAN. A nearly gapless cell's index can be a fifth from the others'.", "check_against_measurements": {"summary": "Against measurements on chalcogenide films and glasses, this method's mean error, and its root-mean-square error in a change, were: density 3% low and 4% (32 cases, and 1 with no value); Young's modulus 14% low and 20% (32 cases); index 7% high and 11% (18 cases); dielectric constant κ 4% high and 24% (8 cases, and 2 with no value); Tauc gap 22% low and 29% (27 cases). Over amorphous materials of all sorts, they were 1% high and 2% for 50 bond lengths, and 1% high and 13% for 53 coordination numbers. Between like materials the Tauc gap did no better than predicting no change. There were too few cases to judge dielectric constant κ. No formation energy or thermal conductivity was compared.", "properties": {"density": {"bar": "met", "least_change_taken_as_resolved": "10%"}, "Young's modulus": {"bar": "missed, with an error in a change of 20%, against a bar of 13% and 44% for predicting no change", "least_change_taken_as_resolved": "22%"}, "refractive index": {"bar": "missed, with an error in a change of 11%, against a bar of 3.5% and 22% for predicting no change", "least_change_taken_as_resolved": "13%"}, "mean bond length": {"bar": "missed, with an error in a change of 2.7% among films, against a bar of 2% and 22% for predicting no change", "least_change_taken_as_resolved": "4%"}, "mean coordination number": {"bar": "missed, with an error in a change of 13% (15% among films), against a bar of 10% and 69% for predicting no change", "least_change_taken_as_resolved": "17%"}}, "failed": {"Tauc gap, between like materials": "an error in a change of 29%, against a bar of 9% and 24% for predicting no change"}}, "remarks": ["Tauc's line is fitted to the cells' mean r²SCAN spectrum of independent electrons, raised by that much, where α is 100,000 to 400,000 cm⁻¹."], "density_g_per_cm3": {"mean": 5.639, "standard_error": 0.017, "cells": 6}, "youngs_modulus_gpa": {"mean": 20.83, "standard_error": 0.485, "cells": 5}, "refractive_index": {"mean": 4.467, "standard_error": 0.03, "cells": 4}, "static_dielectric_constant": {"mean": 31.954, "standard_error": 3.251, "cells": 2}, "tauc_gap_ev": {"mean": 0.679, "standard_error": 0.029, "cells": 4}, "mean_coordination": {"mean": 2.698, "standard_error": 0.02, "cells": 6}, "mean_bond_length_angstrom": {"mean": 2.792, "standard_error": 0.003, "cells": 6}, "formation_energy_ev_per_atom": {"mean": -0.027, "standard_error": 0.004, "cells": 6}, "reuss_lower_bound_on_youngs_modulus_gpa": 18.847, "neighbours": {"Ge": {"Ge": {"number": 0.03, "median_distance_angstrom": 2.537}, "Te": {"number": 3.606, "median_distance_angstrom": 2.64}}, "In": {"Te": {"number": 4.152, "median_distance_angstrom": 2.865}}, "Te": {"Ge": {"number": 0.51, "median_distance_angstrom": 2.64}, "In": {"number": 0.587, "median_distance_angstrom": 2.865}, "Te": {"number": 1.263, "median_distance_angstrom": 2.848}}}, "spectrum": {"note": "Near and below the gap it includes the defect states that so fast a quench leaves.", "photon_energy_ev": [0.2, 0.7, 1.2, 1.7, 2.2, 2.7, 3.2, 3.7], "epsilon_2": [0.0, 2.361, 8.445, 14.83, 17.597, 17.195, 14.171, 11.275]}, "notes_on_the_results": {"remarks": ["Cell 3 gave no response to a field. Its Born charges missed their sum rule by over 0.1 e an atom, as a stalled run's can, and it is left out.", "Cell 4 gave no response to a field. Its gap in r²SCAN is under 0.25 eV, which is too narrow for a finite field.", "Cell 5 gave no elastic constants. They came out unstable, which this method's noise can cause.", "HSE06's highest filled and lowest empty levels at Γ, which may be a defect's, lie 0.89, 0.79, 0.83, 0.37 eV apart in the cells. It puts the six levels on each side of the gap 0.31 eV further apart, on average, than r²SCAN does.", "The cells' own indices are 4.444, 4.556, 4.424, 4.470, and those cells' mean density is 5.646 g/cm³.", "These cells' mean spectrum absorbs at the index's wavelength (α is about 30,000 cm⁻¹), so that figure is the real part."]}, "run_times": ["melt and quench on a learned NEP in LAMMPS, and an anneal on PET-MAD-S 1.6, 6 runs (97 to 103 atoms): 732 to 1,036 s each on 4 vCPUs (AMD EPYC, Intel Xeon).", "r²SCAN+rVV10 relaxation in VASP, 6 runs (97 to 103 atoms): 687 to 2,102 s each on 16 vCPUs (AMD EPYC, Intel Xeon).", "r²SCAN response to a field in VASP, 3 runs (97 to 102 atoms): 2,881 to 6,570 s each on 16 vCPUs (AMD EPYC).", "r²SCAN+rVV10 force constants in VASP, 2 runs (97 to 102 atoms): 888 to 900 s each on 16 vCPUs (AMD EPYC, Intel Xeon).", "r²SCAN+rVV10 elastic constants in VASP, 5 runs (97 to 103 atoms): 938 to 1,546 s each on 16 vCPUs (AMD EPYC, Intel Xeon).", "HSE06 levels in VASP, 4 runs (97 to 103 atoms): 178 to 271 s each on 16 vCPUs (AMD EPYC, Intel Xeon).", "r²SCAN optical spectrum in VASP, 4 runs (97 to 103 atoms): 504 to 1,218 s each on 16 vCPUs (AMD EPYC).", "r²SCAN response to a field in VASP, with no result: 154 s on 16 vCPUs (AMD EPYC).", "r²SCAN+rVV10 elastic constants in VASP, with no result: 998 s on 16 vCPUs (Intel Xeon)."]}